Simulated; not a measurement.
{"formula": "La3Te4", "space_group": "I-43d", "property": "Bader charges", "method": {"name": "r²SCAN+rVV10, with Bader's analysis of the density", "program": "our DFT code", "known_error": "In our tests on over 100 crystals, our DFT code's and VASP's mean charges of an element differed by 0.01 e in the median, and by about 0.3 e at most, in perchlorates, where our DFT code's match a calculation with all the electrons."}, "notes": ["A Bader charge is not an oxidation state: in a salt it's usually smaller, and in an alloy it also counts how the atoms share the space.", "Our own script averages the atoms' charges, and gives any maximum of the density on a bond between two like atoms of a non-metal or metalloid to those atoms.", "Electrons between the atoms, as in an electride, count as an atom's unless the density has a maximum there.", "The values leave out spin–orbit coupling."], "structure": {"cell": {"a": 9.657}, "sites": [["La", "12a", 0.375, 0, 0.25], ["Te", "16c", 0.0755, 0.0755, 0.0755]], "relaxed_in": "r²SCAN+rVV10", "starting_structure": "a measured one from the Crystallography Open Database"}, "values": {"mean_charges_e": {"La": 1.63, "Te": -1.22}, "mean_basin_volumes_Å3": {"La": 23.4, "Te": 38.7}}, "ground_state": {"method": "r²SCAN+rVV10", "program": "our DFT code", "energy_above_hull_meV_per_atom": 1, "magnetic_order": "none"}, "run_times": {"this_property": ["Our DFT code, r²SCAN+rVV10 single point with Bader charges (14 atoms, 6×6×6 k-mesh): 47 s on 4 vCPUs (AMD EPYC)."]}}